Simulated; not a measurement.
{"formula": "TcHICl6", "space_group": "P1", "property": "altermagnetism and spin splitting", "method": {"name": "r²SCAN+rVV10", "program": "dft", "known_error": "Its classing of a given order agreed with a second analysis for all 137 antiferromagnets in our tests, so it is as sure as the calculated order and structure."}, "notes": ["The values leave out spin–orbit coupling.", "The remaining notes are on the crystal's structure and ground state.", "Without a U, the gap in r²SCAN+rVV10 of a compound with moments on an open d shell can be several times too narrow.", "r²SCAN+rVV10 can choose the wrong magnetic order, or give one to a crystal that really has none."], "values": {"is_altermagnet": false, "largest_spin_moment_within_a_sphere_μB": 1.86}, "structure": {"cell": {"a": 6.127, "b": 6.145, "c": 7.658, "alpha": 87.74, "beta": 84.48, "gamma": 59.97}, "sites": [["Tc", "1a", 0, 0, 0], ["H", "1a", 0.4982, 0.0185, 0.0273], ["I", "1a", 0.829, 0.3233, 0.5044], ["Cl", "1a", 0.0195, 0.7139, 0.8127], ["Cl", "1a", 0.2452, 0.7205, 0.1974], ["Cl", "1a", 0.336, 0.0162, 0.8433], ["Cl", "1a", 0.6249, 0.0199, 0.1694], ["Cl", "1a", 0.6918, 0.341, 0.8318], ["Cl", "1a", 0.9462, 0.3474, 0.1772]], "relaxed_in": "r²SCAN+rVV10", "starting_structure": "a calculated one from the Alexandria database"}, "ground_state": {"method": "r²SCAN+rVV10", "program": "dft", "energy_above_hull_meV_per_atom": 35, "magnetic_order": "antiferromagnetic"}, "notes_on_the_results": {"notes": ["In the calculated order, spins are opposed in 2/3 of the Tc–Tc pairs at 6.14 Å and in all at 7.66 Å. The real crystal's pattern can be another.", "It isn't an altermagnet, since a translation takes one spin's atoms to the other's, which makes the two spins' bands the same at every k-point. None of the orders that were searched is one."]}}